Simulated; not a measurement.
{"formula": "Si", "space_group": "Ia-3", "property": "vacancy", "of": {"defect": "Si vacancy", "charge": 0}, "method": {"name": "r²SCAN supercell, relaxed in a fixed cell", "program": "dft", "known_error": "In 25 pure metals the vacancy's energy was 0.3 eV from the measured one on average and up to 1.1 eV off; no alloy or metallic compound was checked, and of magnetic compounds only two oxides, whose O vacancies were 0.3 and 0.9 eV too high."}, "caution": "The crystal's structure or ground state is in some doubt; see the notes after the results.", "structure": {"cell": {"a": 6.647}, "sites": [["Si", "16c", 0.1007, 0.1007, 0.1007]], "relaxed_in": "r²SCAN", "starting_structure": "a calculated one from the Materials Project"}, "values": {"formation_energy_with_its_atom_put_in_its_element_eV": null, "element_as": null, "change_of_net_moment_muB": null}, "ground_state": {"method": "r²SCAN", "program": "dft", "energy_above_hull_meV_per_atom": 186, "magnetic_order": "none"}, "notes_on_the_results": {"notes": ["Its energy isn't settled. It seems to shift the Fermi level of so small a supercell, which can make its energy far too high. In a supercell of 48 atoms that repeats every 9.4 Å, the calculation gave 2.04 eV for the vacancy, against Si (space group Fd-3m). A lone vacancy's energy in this crystal may be very different, so nothing here counts as a value. A learned potential (PET-OMat) gave DFT its first guess.", "The remaining notes are on the crystal's structure and ground state.", "Another structure of this formula, a measured one (COD 4104917) in space group Fd-3m, lies 186 meV per atom below the crystal.", "The ground state's bands, in r²SCAN, touch or overlap only slightly, and that functional can close a real gap."]}, "run_times": {"this_property": ["The learned potential PET-OMat, relaxations of a supercell with a vacancy (47 atoms, 1 defect position): 36 s on 16 vCPUs (AMD EPYC).", "r²SCAN relaxation in a fixed cell, 3 runs (16 k-points): from 16 s (47 atoms, 5 steps) to 22 s (47 atoms, 8 steps) on 16 vCPUs (AMD EPYC), summing to 57 s.", "r²SCAN single point, 2 runs (8 atoms): 5 s (96 k-points) and 7 s (864 k-points) on 4 vCPUs (AMD EPYC).", "r²SCAN single point, 2 runs (47 atoms): 14 s (16 k-points) and 80 s (144 k-points) on 16 vCPUs (AMD EPYC).", "Together these used 51 vCPU-minutes.", "Its runs, timed or not, include those on the perfect crystal, but not any shared ones behind its element's energy."]}}